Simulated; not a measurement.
{"formula": "Cs2UBr6Cl", "space_group": "R-3", "property": "relaxed structure and formation energy", "method": {"name": "r²SCAN+U (U = 1 eV on uranium)", "program": "dft", "known_error": "On oxides and halides of Ce and uranium in our tests, it missed measured formation enthalpies by 0.04 eV per atom on average."}, "notes": ["A learned potential took the relaxation's first steps, and DFT finished it. No distortion of lower symmetry was looked for, except any that an order of spins or orbitals brings, so the crystal may be unstable against one.", "The values with spin–orbit coupling rest on a further run, with no atom moved and the spins started along c. All the others leave it out.", "The hull is built from a list of measured and predicted phases of these elements, in the same method. Most of those were relaxed by a learned potential and then loosely by DFT, which in a few left the potential's cell as it was.", "The energies of the metals with a U, and of O₂, F₂ and Cl₂, each have a shift that is fitted to measured formation enthalpies.", "The formation energy is relative to bcc Cs, uranium's fitted energy, solid Br₂ and Cl₂'s fitted energy.", "Our list of phases has no other structure of this formula, so none was compared.", "The moments on uranium are the spins alone, without the orbital moment, which opposes the spin and is usually as large or larger. The real moments on uranium, and their order, may be quite different, or they may vanish.", "Uranium has no stable isotope, so this crystal is radioactive.", "The formation energy isn't corrected for spin–orbit coupling.", "In our tests on UO₂, CeO₂ and CeF₃, the gap in r²SCAN+U was about 1 to 3 eV too narrow (against the measured gaps in Chen and Kaltsoyannis, J. Phys. Chem. C 126, 11426, 2022; Lukens et al., Chemical Science, 2023; and Itoh et al., Journal of Luminescence, 2009).", "r²SCAN+U can choose the wrong magnetic order, or give one to a crystal that really has none."], "caution": "Some of these results are doubtful; see the notes after them.", "values": {"formation_energy_eV_per_atom": -1.685, "energy_above_hull_meV_per_atom": 98, "band_gap_eV": 0.91, "gap_is_direct": true, "least_direct_gap_eV": 0.91, "density_g_per_cm3": 4.18, "volume_Å3_per_atom": 40.44, "magnetic_order": "ferromagnetic", "kind_of_order_is_decided_in_this_method": false, "net_moment_μB_per_formula_unit": 1.0, "band_gap_with_spin_orbit_eV": 0.81, "dimensions_of_bonding": 3, "is_polar": false, "nearest_neighbours_Å": {"U–Br": 2.7, "Cs–Cl": 3.23}, "neighbours": {"Cs": "1 Cl at 3.23 Å and 9 Br (3 at 3.96, 3 at 3.98 and 3 at 4.04 Å)", "U": "6 Br at 2.70 Å [UBr₆ octahedron]", "Br": "1 U at 2.70 Å and 3 Cs (1 at 3.96, 1 at 3.98 and 1 at 4.04 Å)", "Cl": "2 Cs at 3.23 Å (180° apart)"}, "lowest_mixture_of_other_formulas": [{"formula": "Cs2UBr6", "space_group": "I4/mmm", "share_of_atoms": 0.6, "formation_energy_eV_per_atom": -1.912, "structure_is_from": "the Materials Project"}, {"formula": "CsBr3", "space_group": "Pnma", "share_of_atoms": 0.133, "formation_energy_eV_per_atom": -1.103, "structure_is_from": "the Materials Project"}, {"formula": "CsUBr6", "space_group": "R-3m", "share_of_atoms": 0.133, "formation_energy_eV_per_atom": -1.62, "structure_is_by_analogy": true}, {"formula": "CsUCl6", "space_group": "R-3m", "share_of_atoms": 0.133, "formation_energy_eV_per_atom": -2.049, "structure_is_from": "Alexandria"}], "energy_above_that_mixture_meV_per_atom": 98}, "structure": {"cell": {"a": 9.321, "c": 16.125}, "sites": [["Cs", "6c", 0, 0, 0.2996], ["U", "3a", 0, 0, 0], ["Br", "18f", 0.0329, 0.2524, 0.0962], ["Cl", "3b", 0, 0, 0.5]], "relaxed_in": "r²SCAN+U (U = 1 eV on uranium)", "before_relaxation": {"source": "a calculated one from the Alexandria database", "space_group": "R-3", "cell": {"a": 9.619, "c": 16.305}, "sites": [["Cs", "6c", 0, 0, 0.304], ["U", "3a", 0, 0, 0], ["Br", "18f", 0.0291, 0.2434, 0.0951], ["Cl", "3b", 0, 0, 0.5]]}}, "notes_on_the_results": {"notes": ["The magnetic order is undecided, since the lowest states are too close to rank with confidence. The spins lie 7.6 Å or more apart and hardly couple, so they would be paramagnetic at all but the lowest temperatures.", "The gap depends on the order: in r²SCAN+U and on the same k-points, another state, with opposed spins and no net moment, has a gap that is 0.10 eV wider.", "Occupations of the f shells' natural orbitals, out of 1 for each spin, with U = 1 eV on uranium: U, majority 1.00, 0.31 × 2, 0.29, 0.08, 0.07 × 2 and minority 0.15 × 3, 0.07, 0.06 × 2, 0.00. These 5f orbitals are found without spin–orbit coupling, which would mix them, so the real states are combinations of them.", "The electrons with a U may settle in several states, and this is the lowest that a search found in this cell.", "The band gap is direct, at the zone-boundary point k = (0.5, 0, 0.5). Both edges of the gap belong to the majority spin. Here k is in the reciprocal axes of the conventional cell."]}, "run_times": {"relaxation_and_ground_state": ["The learned potential PET-OMat, first guess at the structure, which DFT may not use (10 atoms): 7 s on 4 vCPUs (Intel Xeon).", "r²SCAN+U single point, 7 runs (10 atoms): from 19 s (3×3×3 k-mesh, spin-polarised, light settings) to 49 s (4×4×4 k-mesh, spin-polarised, light settings) on 4 vCPUs (Intel Xeon), summing to 3.9 min.", "r²SCAN+U single point, 4 runs (spin-polarised): from 18 s (20 atoms, 25 k-points, light settings) to 59 s (20 atoms, 32 k-points, light settings) on 16 vCPUs, summing to 2.1 min.", "r²SCAN+U search for the lowest filling of the orbitals, 2 runs (10 atoms, 9 k-points, spin-polarised, light settings): 24 to 77 s each on 4 vCPUs (Intel Xeon).", "r²SCAN+U relaxation, 5 runs (spin-polarised): from 19 s (10 atoms, 50 k-points, 2 steps) to 2.7 min (20 atoms, 64 k-points, 2 steps) on 16 vCPUs (Intel Xeon), summing to 5.8 min.", "r²SCAN+U single point with band energies, 2 runs (10 atoms, 128 k-points, spin-polarised): 14 s (bands at 24 k-points) and 42 s (bands at 80 k-points) on 16 vCPUs.", "r²SCAN+U single point with band energies (10 atoms, 32 k-points, bands at 12 k-points, spin-polarised): 52 s on 4 vCPUs (Intel Xeon).", "r²SCAN+U+SOC single point with band energies (10 atoms, 32 k-points, bands at 12 k-points): 27 s on 16 vCPUs (AMD EPYC).", "Together these used 2.9 vCPU-hours."]}}